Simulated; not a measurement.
{"formula": "KGaSnSe4", "space_group": "I222", "property": "relaxed structure and ground state", "method": {"name": "PBE0", "program": "dft", "in_general": "The crystal is relaxed with density functional theory in a plane-wave PAW code, using PBE0, a hybrid functional with a quarter of exact exchange, with spin. DFT starts from a learned potential's guess (PET-MAD or PET-OMat) where that lies near the starting structure, and from the starting structure too where the guess goes far. A few collinear magnetic orders are tried wherever a moment survives, and the relaxation keeps the starting symmetry unless such an order lowers it. All this is at 0 K, for perfectly ordered crystals, without zero-point energy, spin–orbit coupling, a Hubbard U or long-range dispersion forces. Here r²SCAN relaxes each crystal first and searches its magnetic orders. PBE0 then relaxes it again on a coarser k-mesh, and its energy is corrected to the usual mesh by the change that r²SCAN shows between the two. In HSE06, where we tested it, that leaves an error of about 2 meV per atom in an insulator, and up to 20 in a metal. Where both functionals give a crystal no moments and a gap of over 0.15 eV, and r²SCAN shows that the coarser mesh displaces its structure, that is corrected in the same way.", "caveats": ["The real crystal is tetragonal, of the TlSe type, with Ga and Sn mixed on one site and half its K sites empty. This is an ordered model of it, in I222."]}, "structure": {"cell": {"a": 6.478, "b": 8.469, "c": 8.406}, "sites": [["K", "2a", 0, 0, 0], ["Ga", "2c", 0, 0, 0.5], ["Sn", "2d", 0, 0.5, 0], ["Se", "8k", 0.2381, 0.1591, 0.6561]], "relaxed_in": "PBE0", "starting_structure": "a guess, made by ordering the partly filled sites of an entry of the Crystallography Open Database", "before_relaxation": {"space_group": "I222", "cell": {"a": 6.403, "b": 8.186, "c": 8.186}, "sites": [["K", "2a", 0, 0, 0], ["Ga", "2c", 0, 0, 0.5], ["Sn", "2d", 0, 0.5, 0], ["Se", "8k", 0.235, 0.1625, 0.6625]]}}, "values": {"volume_Å3_per_atom": 32.94, "density_g_per_cm3": 3.91, "formation_energy_eV_per_atom": -0.828, "band_gap_eV": 3.54, "least_direct_gap_eV": 3.54, "magnetic_order": "none"}, "notes_on_the_results": {"notes": ["Relaxed KGaSnSe₄: space group I222, 7 atoms in the primitive cell, 32.94 Å³ per atom, 3.91 g/cm³", "Neighbours: K has 8 Se (4 at 3.54 and 4 at 3.60 Å). Ga has 4 Se at 2.43 Å [GaSe₄ tetrahedron, angles 101 to 115°]. Sn has 4 Se at 2.53 Å [SnSe₄ tetrahedron, angles 96 to 118°]. Se has 1 Ga at 2.43 Å, 1 Sn at 2.53 Å (Ga–Se–Sn 81°) and 2 K at 3.54 and 3.60 Å. The shortest Ga–Sn distance is 3.24 Å.", "Formation energy: −0.828 eV per atom, from bcc K (space group Im-3m), α-Ga (space group Cmce), grey Sn (space group Fd-3m) and trigonal Se (space group P3_121).", "Magnetism: no moments.", "r²SCAN had relaxed the crystal to 31.82 Å³ per atom.", "Band gap (PBE0): 3.54 eV, direct, at the zone-boundary point k = (0, 1, 0). The valence bands are as high at a point near k = (0, 0.33, 0.33), to within 0.01 eV. On this structure r²SCAN's gap is 2.20 eV, and direct. Here k is in the reciprocal axes of the conventional cell."]}, "run_times": {"this_calculation": ["The learned potential PET-MAD, first guess at the structure, which DFT may not use (7 atoms): 12 s on 4 vCPUs (AMD EPYC).", "r²SCAN single point, 4 runs (7 atoms): from 4 s (3×3×3 k-mesh) to 12 s (192 k-points) on 4 vCPUs (AMD EPYC), summing to 36 s.", "r²SCAN relaxation (7 atoms, 45 k-points, 5 steps): 14 s on 4 vCPUs (AMD EPYC).", "PBE0 relaxation (7 atoms, 3×3×3 k-mesh, 5 steps): 58 s on 16 vCPUs (Intel Xeon).", "r²SCAN single point with band energies, 2 runs (7 atoms, 45 k-points): 5 s (bands at 4 k-points) and 12 s (bands at 51 k-points) on 4 vCPUs (AMD EPYC).", "PBE0 single point with band energies (7 atoms, 45 k-points, bands at 5 k-points): 31 s on 16 vCPUs (AMD EPYC).", "Together these used 29 vCPU-minutes."]}}